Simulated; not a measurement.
{"formula": "RhAs2", "space_group": "P2_1/c", "property": "electric field gradients and quadrupole couplings", "method": {"name": "r²SCAN", "program": "our DFT code", "known_error": "In our tests on 74 crystals, 83 quadrupole couplings of various elements lay typically 10% from the measured ones, and within 25% four times in five, though small ones can be far off."}, "notes": ["The gradients are for atoms at rest. Vzz is the tensor's principal value of largest size. A coupling is the size of eQVzz/h, for the isotope's tabulated quadrupole moment Q (Stone, IAEA, INDC(NDS)-0833, 2021). A site's number counts its element's sites in the structure's order."], "caution": "Some of these results are doubtful; see the notes after them.", "structure": {"cell": {"a": 6.092, "b": 6.105, "c": 6.178, "beta": 114.18}, "sites": [["Rh", "4e", 0.2277, 0.0009, 0.2114], ["As", "4e", 0.1615, 0.1291, 0.8182], ["As", "4e", 0.3434, 0.6274, 0.1311]], "relaxed_in": "r²SCAN", "starting_structure": "a calculated one from the Materials Project"}, "values": {"sites": {"Rh": {"Vzz_1e21_V_per_m2": 6.14, "asymmetry": 0.88}, "As1": {"Vzz_1e21_V_per_m2": -15.0, "asymmetry": 0.6, "Vzz_axis": "at 37° to its shortest bond (to Rh)", "isotope": "75As", "quadrupole_coupling_size_MHz": 113, "highest_NQR_line_MHz": 59.6}, "As2": {"Vzz_1e21_V_per_m2": 8.82, "asymmetry": 0.96, "Vzz_axis": "towards a neighbouring As", "isotope": "75As", "quadrupole_coupling_size_MHz": 66.4, "highest_NQR_line_MHz": 38.0}}}, "ground_state": {"method": "r²SCAN", "program": "our DFT code", "energy_above_hull_meV_per_atom": 0, "magnetic_order": "none"}, "notes_on_the_results": {"notes": ["By Löwdin's projections, As1's p orbital along the axis of Vzz holds 1.24 electrons, and the two across it 1.04 each on average; As2's p orbital along the axis of Vzz holds 1.01 electrons, and the two across it 1.19 each on average. These counts move charge from anions to cations, so they compare only between sites with like neighbours, and to about 0.03 electron. They can explain a change of tens of percent in a gradient, but no smaller one.", "Where the asymmetry is near 1, Vzz's sign and axis say little.", "The remaining notes are on the crystal's structure and ground state.", "An estimate puts this formula's other structure higher. It rests on a stored DFT result in ABINIT's r²SCAN, shifted by a fit to the scale of our DFT code's r²SCAN. Only the shift depends on a structure that a learned potential relaxed.", "In r²SCAN, a gap as narrow as this crystal's is often half the real one, or less."]}, "run_times": {"this_property": ["Our DFT code, r²SCAN single point with electric field gradients (12 atoms, 180 k-points): 22 s on 4 vCPUs (Intel Xeon).", "Our DFT code, r²SCAN single point (12 atoms, 180 k-points): 41 s on 4 vCPUs (Intel Xeon).", "Together these used 4.2 vCPU-minutes."]}}